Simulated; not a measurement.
{"formula": "BiPtTe", "space_group": "P2_1/m", "property": "relaxed structure and formation energy", "method": {"name": "r²SCAN+rVV10", "program": "dft", "known_error": "On layered crystals in our tests, it missed measured formation enthalpies by 0.08 eV per atom and volumes by 1.9% on average. Its competing phases and elements may have used any of our builds. Put on one zero, their energies agreed within 0.13 meV per atom in nine of ten, but about one magnetic run in fifty ended in another state."}, "notes": ["A learned potential took the relaxation's first steps, and DFT finished it. No distortion of lower symmetry was looked for, except any that an order of spins or orbitals brings, so the crystal may be unstable against one.", "The hull is built from a list of measured and predicted phases of these elements, in the same method. Most of those were relaxed by a learned potential and then loosely by DFT, which in a few left the potential's cell as it was.", "In our tests the cohesive energies of 22 transition metals missed by 0.4 eV per atom on average, and a compound carries its elements' errors in proportion.", "Without spin–orbit coupling, which lowers free atoms of Tl, Pb, Bi and Po, the cohesive energy is too high.", "The states at the Fermi level are averaged over about 0.1 eV.", "The formation energy is relative to rhombohedral Bi, fcc Pt and trigonal Te."], "values": {"formation_energy_eV_per_atom": -0.339, "energy_above_hull_meV_per_atom": 29, "cohesive_energy_eV_per_atom": 4.06, "band_gap_eV": 0.0, "states_at_fermi_level_per_eV_per_atom": 0.44, "unenhanced_sommerfeld_coefficient_mJ_per_K2_per_mol_of_atoms": 1.03, "density_g_per_cm3": 11.36, "volume_Å3_per_atom": 25.91, "magnetic_order": "none", "formation_energy_with_spin_orbit_eV_per_atom": -0.305, "band_gap_with_spin_orbit_eV": 0.0, "states_at_fermi_level_with_spin_orbit_per_eV_per_atom": 0.41, "dimensions_of_bonding": 2, "is_polar": false, "nearest_neighbours_Å": {"Pt–Te": 2.68, "Bi–Pt": 2.77}, "neighbours": {"Bi": "3 Pt (2 at 2.77 and 1 at 2.78 Å) and 1 Te at 3.49 Å [1 more Te at 3.62 Å]", "Pt": "3 Te (2 at 2.68 and 1 at 2.70 Å) and 3 Bi (2 at 2.77 and 1 at 2.78 Å)", "Te": "3 Pt (2 at 2.68 and 1 at 2.70 Å) and 1 Bi at 3.49 Å [TePt₃ trigonal pyramid]"}, "shortest_distances_of_other_pairs_Å": {"Bi–Bi": 3.59, "Pt–Pt": 3.89}, "lowest_mixture_of_other_formulas": [{"formula": "BiPt2Te3", "space_group": "P-3m1", "share_of_atoms": 0.667, "formation_energy_eV_per_atom": -0.394, "structure_is_from": "Alexandria"}, {"formula": "PtBi2", "space_group": "Pbca", "share_of_atoms": 0.333, "formation_energy_eV_per_atom": -0.274, "structure_is_from": "the Materials Project"}], "energy_above_that_mixture_meV_per_atom": 15}, "measured": ["Measured on PtBiTe (pyrite type): band gap 0 eV (a metal, no gap).", "Measured on PtBiTe (maslovite, Pa-3): density 11.81 g/cm³ (calculated from X-ray cell).", "Measured on PtBiTe (maslovite, Pa-3): density 11.81 g/cm³."], "structure": {"cell": {"a": 5.455, "b": 4.077, "c": 6.989, "beta": 90.21}, "sites": [["Bi", "2e", 0.2528, 0.25, 0.0849], ["Pt", "2e", 0.0041, 0.25, 0.7374], ["Te", "2e", 0.7386, 0.25, 0.4103]], "relaxed_in": "r²SCAN+rVV10", "before_relaxation": {"source": "a calculated one from the Alexandria database", "space_group": "P2_1/m", "cell": {"a": 5.552, "b": 4.11, "c": 7.099, "beta": 90.53}, "sites": [["Bi", "2e", 0.2497, 0.25, 0.085], ["Pt", "2e", 0.0047, 0.25, 0.7363], ["Te", "2e", 0.7418, 0.25, 0.4107]]}}, "notes_on_the_results": {"notes": ["The values with spin–orbit coupling rest on a further run, with no atom moved. All the others leave it out. In our tests on four compounds of Pb, formation energies lay 0.12 eV per atom below measured enthalpies on average without the coupling, and 0.03 below with it. The coupling's change in the states at the Fermi level is only rough, above all near a band's edge, since its tetrahedra aren't corrected for the bands' curvature.", "Through its 3 Te, Pt shares edges with 2 Pt, and corners with 2 Pt (Pt–Te–Pt 99°). That count leaves out Bi.", "The strongest bonds, judged by their lengths, form layers, and the shortest contact between those is Bi–Te at 3.49 Å.", "The crystal lies 29 meV per atom above another structure of this formula, one from the Materials Project in space group P2_13. That structure has a formation energy of −0.368 eV per atom and 25.0 Å³ per atom, and is listed with 12 atoms in its primitive cell. On its own mesh of k-points, that structure's gap is zero in r²SCAN+rVV10. The Materials Project or the COD lists a sample in that space group.", "No lower state came from starting with parallel or opposed spins."]}, "run_times": {"relaxation_and_ground_state": ["The learned potential PET-MAD, first guess at the structure, which DFT may not use (6 atoms): 11 s on 4 vCPUs (AMD EPYC).", "r²SCAN+rVV10 single point, 9 runs (6 atoms): from 8 s (200 k-points, light settings) to 50 s (200 k-points, spin-polarised, light settings) on 4 vCPUs, summing to 3.3 min.", "r²SCAN+rVV10 single point, 4 runs (12 atoms, spin-polarised, light settings): from 5 s to 15 s (both of those: 100 k-points) on 16 vCPUs, summing to 41 s.", "r²SCAN+rVV10 relaxation, 2 runs (6 atoms): 15 s (240 k-points, 8 steps) and 23 s (560 k-points, 6 steps) on 16 vCPUs (Intel Xeon).", "r²SCAN+rVV10 single point with band energies (6 atoms, 280 k-points, bands at 382 k-points): 14 s on 16 vCPUs (Intel Xeon).", "r²SCAN+rVV10 single point with density of states (6 atoms, 144 k-points, 1,152-point k-mesh for the density of states): 6 s on 16 vCPUs (AMD EPYC).", "r²SCAN+rVV10+SOC single point with density of states (6 atoms, 144 k-points, 1,152-point k-mesh for the density of states): 54 s on 16 vCPUs (Intel Xeon).", "Together these used 55 vCPU-minutes."]}}